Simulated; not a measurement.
{"formula": "Cs2LaPrSe4", "space_group": "P2/m", "property": "effective masses", "method": {"name": "r²SCAN+rVV10 without spin–orbit coupling or phonons, as the bare bands' conductivity masses, averaged over each edge's carriers at 300 K", "program": "Our DFT code and BoltzTraP2 26.3.1", "known_error": "We have no test with 4f electrons in the core, and in our tests against HSE06 with spin–orbit coupling, r²SCAN's mean masses were 8% off for the electrons of 12 semiconductors and 13% off for the holes of nine, which were mostly too light."}, "notes": ["A carrier's mass is the harmonic mean over directions.", "The distance to the next band is the least at one k-point, among the states within 0.1 eV of the edge.", "Real 4f levels, which are left out, can lie within the gap, and then take the place of a band edge.", "Coordinates of k are in the reciprocal axes of the conventional cell.", "The remaining notes are on the crystal's structure and ground state.", "Pr is calculated as trivalent, with its 4f electrons held in the core, so their moment and levels are left out. Its PAW file is pslibrary's, regenerated with an added f projector that was set by agreement with VASP.", "The gap in r²SCAN+rVV10 is usually too narrow, but the 4f levels that are left out, above all Pr's and Tb's, can really lie inside a wide gap, and make the real one narrower still."], "values": {"electron_mass_mₑ": 0.56, "electron_masses_by_direction_mₑ": {"along b": 0.52, "at 8° from a": 0.54, "at 8° from the normal to the ab plane": 0.64}, "electron_density_of_states_mass_mₑ": 1.0, "effective_density_of_conduction_states_at_300_K_per_cm3": 2.5e+19, "conduction_bottom_at": "zone-boundary point k = (0.5, 0.5, −0.5)", "distance_to_the_next_conduction_band_eV": 0.02, "hole_mass_mₑ": 0.97, "hole_masses_by_direction_mₑ": {"along b": 0.71, "along a": 0.72, "normal to the ab plane": 3.4}, "hole_density_of_states_mass_mₑ": 1.8, "effective_density_of_valence_states_at_300_K_per_cm3": 6.2e+19, "valence_top_at": "Γ", "distance_to_the_next_valence_band_eV": 0.0}, "structure": {"cell": {"a": 7.655, "b": 4.419, "c": 8.716, "beta": 107.02}, "sites": [["Cs", "1a", 0, 0, 0], ["Cs", "1e", 0.5, 0.5, 0], ["La", "1f", 0, 0.5, 0.5], ["Pr", "1g", 0.5, 0, 0.5], ["Se", "2m", 0.2333, 0, 0.6936], ["Se", "2n", 0.2708, 0.5, 0.3066]], "relaxed_in": "r²SCAN+rVV10", "starting_structure": "a calculated one from the Alexandria database"}, "ground_state": {"method": "r²SCAN+rVV10", "program": "our DFT code", "energy_above_hull_meV_per_atom": 1, "magnetic_order_without_4f_moments": "none"}, "notes_on_the_results": {"notes": ["The conduction band comes within 0.02 eV of its bottom at Γ too.", "Two bands meet at the valence top, to within 5 meV."]}, "run_times": {"this_property": ["Our DFT code, r²SCAN+rVV10 single point with band energies, 6 runs (8 atoms, 32 k-points): from 4 s (bands at 63 k-points) to 18 s (bands at 320 k-points) on 16 vCPUs, summing to 82 s.", "BoltzTraP2, band interpolation and Boltzmann transport (8 atoms, 7 bands, 659 irreducible k-points): 47 s on 4 vCPUs (AMD EPYC).", "Together these used 25 vCPU-minutes."]}}